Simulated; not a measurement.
{"step": "CH2CO* → CH2* + CO*", "face": "Rh(100)", "about": "Part of a network of reactions for the thermal atomic layer deposition of Rh on itself. The slab was cut from the crystal at rev-vdW-DF2's lattice (a = 3.811 Å), and is 7.6 Å thick, with its lowest 60% of atoms held. In rev-vdW-DF2 its surface energy is 14% above that of the lowest face that was tried, (111). In rev-vdW-DF2's tests of this slab with Cl, CO and an adatom, a finer k-mesh than the energies' moved an energy of adsorption by up to 0.01 eV (0.6%), a wider cell (where the site was the same) by 0.007 eV (0.4%), and more held layers by 0.02 eV (1.1%), where the percentages are of those energies' mean size.", "method": "Plane-wave PAW DFT in our DFT code. rev-vdW-DF2 made the structures and vibrations, from starts that learned potentials proposed, and r²SCAN+rVV10, optB88-vdW and RPBE are single points on those structures. optB88-vdW is close kin to rev-vdW-DF2, so their agreement shows little, and RPBE has no dispersion, so it binds large fragments too weakly. A star marks what is adsorbed. Each fragment is alone in its cell on a clean face, where a film that grows is crowded and rough. Energies are electronic, with no zero-point energy unless they say so. The slab is Rh80, with its lowest 48 atoms held, in a cell of 1.16 nm² by 25 Å, with a dipole correction. Its k-mesh is 2×2 shifted for structures and 3×3 for energies, which are extrapolated from a Gaussian smearing of 0.2 eV. Each energy had a search for lower electronic states. rev-vdW-DF2's also tested for a magnet, and the other methods have spin only where it found one. Wavenumbers are with the slab held still, so by the reduced mass the stretch of a bond to one of its atoms is too low, by up to about half where that atom is much the lighter. Reactants and products are each at their lowest found, and apart, from runs that aren't among those timed here. Free molecules and solids were relaxed in rev-vdW-DF2 too, in cells and meshes of their own, and each method has one cutoff for them and the slab. Atoms count as bonded within 1.22 times the sum of their covalent radii plus 0.1 Å, and hollows of different stacking aren't told apart.", "search": "The learned potential PET-MAD began 18 scans and 40 guesses with the bonds half made, and refined the lowest, which it also tried at 24 other places. Another learned potential climbed from 32 copies of the lowest tops. DFT tried 2 of the lowest paths, and a lower one may exist. Moves between sites and conformers are taken to be faster than the step. One calculator jumped between all these structures, which is the likely cause of any warning on its trajectory's energy.", "known_errors": ["Against 15 barriers of small molecules on Ru, Rh, Ir and NiAl, derived from measurements (three are those of functionals that match molecular beams, one of them RPBE), the mean absolute error was 0.41 eV (46% of the mean size) in rev-vdW-DF2, 0.50 (55%) in r²SCAN+rVV10, 0.35 (39%) in optB88-vdW and 0.16 (18%) in RPBE. On average rev-vdW-DF2 put the 7 from the gas 0.56 eV (77%) too low, the 5 splittings on the surface 0.29 eV (31%) too low and the 3 recombinations 0.28 eV (22%) too high. In rev-vdW-DF2, 29 differences between them of over 0.2 eV (0.87 on average) were 58% off, and 86% had the right sign. So rev-vdW-DF2 missed our pass mark (0.2 eV and 25%, with differences under 50% off and 85% right in sign). RPBE met it. Trends between faces are barely tested. No measured case had a halogen, a precursor or a large ligand, or was on Mo or a silicide.", "A random 162 steps were searched again on PET-MAD alone, about three times as hard and from another seed. In rev-vdW-DF2 its top was over 0.1 eV lower (about 14% of a typical barrier) in 24, and that much higher in 11. Only 10 of the lower ones were converged saddles that lead to the products, and those were at most 0.5 eV lower.", "As a test of the program alone, VASP made r²SCAN+rVV10 single points on the same structures for 1099 steps of smaller fragments without spin. Its barriers differed from our DFT code's by a mean 0.004 eV (0.6% of their mean size), and by at most 0.03."], "outcome": "The top is a saddle that was converged on DFT's forces, with a negative curvature along its mode. DFT relaxations from its two sides gave the structures before and after it. Those could stop at 0.05 eV/Å, so either may be a shelf and no true minimum.", "top_above_the_reactants_eV": {"rev-vdW-DF2": 0.69, "r²SCAN+rVV10": 0.77, "optB88-vdW": 0.67, "RPBE": 0.39, "range": "0.38 eV, 60% of their mean size (0.10 eV without RPBE)"}, "top_above_the_free_molecule_eV": {"rev-vdW-DF2": -1.58, "r²SCAN+rVV10": -1.86, "optB88-vdW": -1.53, "RPBE": -0.84, "range": "1.02 eV, 70% of their mean size (0.33 eV without RPBE)", "signs": "agree"}, "reaction_energy_eV": {"rev-vdW-DF2": -0.41, "r²SCAN+rVV10": -0.45, "optB88-vdW": -0.32, "RPBE": -0.55, "range": "0.23 eV, 53% of their mean size (0.13 eV without RPBE)", "signs": "agree"}, "rates": {"about": "By transition-state theory, at kT/h over the highest in free energy of the top and the two sides, with no tunnelling, diffusion or count of equivalent paths. Where two fragments meet, a constant is per site, and is to be multiplied by both coverages. The adsorbate's atoms vibrate harmonically on a rigid slab, with imaginary modes and those under 50 cm⁻¹ raised to that, which understates the entropy of what is loosely bound.", "°C": [200, 300, 400], "forward": {"rev-vdW-DF2_zero_point_change_to_the_top_eV": -0.06, "rev-vdW-DF2_prefactor_over_the_top_at_300_°C_per_s": "8.1e+13", "log10_rate_constant_per_s": {"rev-vdW-DF2": [7.1, 8.4, 9.3], "r²SCAN+rVV10": [6.3, 7.7, 8.7], "optB88-vdW": [7.3, 8.5, 9.4], "RPBE": [10.3, 11.0, 11.5], "range": [4.0, 3.3, 2.8], "range_without_RPBE": [1.0, 0.8, 0.7]}}, "backward": {"rev-vdW-DF2_zero_point_change_to_the_top_eV": 0.11, "rev-vdW-DF2_prefactor_over_the_top_at_300_°C_per_s": "5.9e+12", "log10_rate_constant_per_s": {"rev-vdW-DF2": [-0.1, 2.2, 3.7], "r²SCAN+rVV10": [-1.5, 1.0, 2.8], "optB88-vdW": [1.0, 3.0, 4.5], "RPBE": [1.5, 3.5, 4.9], "range": [3.0, 2.5, 2.1], "range_without_RPBE": [2.5, 2.0, 1.7]}}, "from_the_gas": {"about": "Of an ideal gas that is trapped at every collision, and then either leaves or takes this step, on 15 sites a nm².", "collisions_per_site_and_s_at_10_Pa": [12000.0, 11000.0, 10000.0], "log10_chance_per_collision": {"rev-vdW-DF2": [0.0, 0.0, 0.0], "r²SCAN+rVV10": [0.0, 0.0, 0.0], "optB88-vdW": [0.0, 0.0, 0.0], "RPBE": [0.0, 0.0, 0.0], "range": [0.0, 0.0, 0.0], "range_without_RPBE": [0.0, 0.0, 0.0]}}}, "in_rev-vdW-DF2": {"apart": {"CH2CO*": "C to 1 Rh; C to 2 Rh; O to 2 Rh", "CH2*": "C to 4 Rh; H to 2 Rh", "CO*": "C to 2 Rh"}, "along_the_path": {"before": {"eV_against_the_top_on_the_structures_mesh": -0.15, "parting_C1–C4_Å": 1.49, "bonded": "C to 1 Rh (×2)"}, "top": {"eV_against_the_top_on_the_structures_mesh": 0.0, "parting_C1–C4_Å": 1.76, "bonded": "C to 2 Rh; C to 1 Rh"}, "after": {"eV_against_the_top_on_the_structures_mesh": -1.0, "parting_C1–C4_Å": 2.89, "bonded": "C to 2 Rh (×2)"}}, "at_the_top": {"bonds_to_the_slab_Å": {"C1–Rh(s)": [2.09, 2.21], "C4–Rh(s)": [1.86]}, "own_bonds_Å": {"C1–H2": 1.1, "C1–H3": 1.1, "C1–C4": 1.76, "C4–O5": 1.18}, "bader_charge_e": -0.26, "bader_charges_e": {"C1": -0.26, "H2": 0.06, "H3": 0.06, "C4": 0.95, "O5": -1.08}, "work_function_eV": {"clean": 5.37, "with_it": 5.38}, "d_band_centre_of_the_bonded_atoms_when_clean_eV": -1.69, "largest_move_of_a_slab_atom_Å": 0.23, "wavenumbers_cm-1": "385i 36 126 143 346 373 444 566 633 928 946 1301 1858 2931 3021", "structure_Å": "C1 0.00 0.00 1.78; H2 0.26 -0.92 2.33; H3 0.25 0.92 2.33; C4 -1.74 -0.02 2.08; O5 -2.26 -0.03 3.13; Rh(s) 1.19 0.00 0.06; Rh(s) -1.57 0.00 0.22"}}, "notes": ["No barrier was sought between the gas and its adsorbed state."], "run_times": ["a search for a fragment's poses with the learned potential PET-MAD (85 atoms): 556 s on 16 vCPUs (AMD EPYC).", "a search for a step's saddles with the learned potential PET-MAD (85 atoms): 1,022 s on 16 vCPUs (AMD EPYC).", "rev-vdW-DF2 search for a saddle and its ends in our DFT code, with the learned potential PET-MAD choosing the steps (85 atoms): 838 s on 16 vCPUs (AMD EPYC).", "rev-vdW-DF2 relaxation of a slab in our DFT code (80 atoms): 67 s on 16 vCPUs (Intel Xeon).", "rev-vdW-DF2 single point on a slab in our DFT code, with a search for lower electronic states, 3 runs (80 to 85 atoms): 36 to 509 s each on 16 vCPUs (AMD EPYC).", "r²SCAN+rVV10 single point on a slab in our DFT code, with a search for lower electronic states, 2 runs (80 to 85 atoms): 157 to 246 s each on 16 vCPUs (AMD EPYC).", "optB88-vdW single point on a slab in our DFT code, with a search for lower electronic states, 2 runs (80 to 85 atoms): 85 to 129 s each on 16 vCPUs (AMD EPYC, Intel Xeon).", "RPBE single point on a slab in our DFT code, with a search for lower electronic states, 2 runs (80 to 85 atoms): 48 to 153 s each on 16 vCPUs (Intel Xeon).", "searches for saddles and their ends with a learned potential, and not DFT (85 atoms): 16 s on one shared H100.", "rev-vdW-DF2 force constants of an adsorbate by finite differences in our DFT code (85 atoms): 2,296 s on 16 vCPUs (Intel Xeon)."]}